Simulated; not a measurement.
{"formula": "SrCu4Ag8", "space_group": "I4/mmm", "property": "optical response and colour of a metal", "method": {"name": "r²SCAN", "program": "dft", "known_error": "In our tests on 21 metals, its reflectance near 633 nm missed the measured one by 4 percentage points in the median, but by 19 to 28 in copper, TiN and AuAl₂, and in an earlier test by 38 in VN."}, "notes": ["The spectrum is that of independent particles, without local fields or spin–orbit coupling. The free electrons' damping isn't calculated, but taken as 0.1 eV. The transitions between bands are smeared by 0.1 eV, and their lifetimes, which would smooth peaks and dips, are left out.", "A reflectance is a flat surface's at normal incidence, and the colour is that of its mirror reflection in daylight. They and ε are means over polarisations. The film is free-standing and has that mean ε, and the sunlight is AM1.5G. The sphere is far smaller than the wavelength, and a value for a range is a mean over photon energy.", "r²SCAN puts the filled d bands of Cu and Ag too high, so any transitions from them begin too low, in a true metal by some tenths of an eV.", "The lowest plasmon is taken as the first energy at which ε₁ rises through zero with an ε₂ under 2, or under 5 if that zero is sharp. The strongest peak of energy loss can lie far higher."], "values": {"unscreened_plasma_energy_of_free_electrons_eV": 6.04, "least_unscreened_plasma_energy_over_polarisations_eV": 5.6, "polarisation_of_plasmon_and_onset": "across c", "lowest_plasmon_eV": 7.18, "interband_onset_eV": null, "reflectance_percent": {"450 nm": 56, "550 nm": 73, "633 nm": 83, "650 nm": 84}, "permittivity_at_633_nm": {"ε1": -14, "ε2": 6.1}, "interband_ε2": {"0.5 eV": 90, "0.75 eV": 52, "1 eV": 39, "1.25 eV": 22, "1.5 eV": 11, "2 eV": 5.4, "3 eV": 5.8, "5 eV": 3.6}, "plasmonic_quality_−ε1/ε2_at_633_nm": 2.4, "colour_CIELAB": {"L*": 89, "a*": 2, "b*": 14, "C*": 14}, "sunlight_absorbed_by_an_opaque_piece_percent": 21, "daylight_through_a_10_nm_film_percent": 46, "width_of_hyperbolic_range_eV": 0.0, "absorption_of_a_small_sphere_in_water_um2_per_um3": {"400 to 700 nm": 32, "700 to 1350 nm": 2.0}, "mean_interband_ε2_from_800_to_2500_nm": 39}, "structure": {"cell": {"a": 9.251, "c": 5.167}, "sites": [["Sr", "2a", 0, 0, 0], ["Cu", "8f", 0.25, 0.25, 0.25], ["Ag", "8i", 0.3495, 0, 0], ["Ag", "8j", 0.2769, 0.5, 0]], "relaxed_in": "r²SCAN", "starting_structure": "a calculated one from the Alexandria database"}, "ground_state": {"method": "r²SCAN", "program": "dft", "energy_above_hull_meV_per_atom": 51, "magnetic_order": "none"}, "notes_on_the_results": {"notes": ["The free electrons' plasma energy is 6.04 eV (6.2 across c and 5.6 along c). The plasmon is given for light polarised across c, where the crystal conducts best. With the transitions between bands, the lowest plasmon lies at 7.18 eV, where that polarisation's ε₁ rises through zero and ε₂, with the free electrons' part, is 2.0. By axis, the lowest plasmons are: 7.18 eV across c and 7.83 eV along c.", "For light polarised across c, the ε₂ of the transitions between bands is already over 1 at 0.3 eV, the lowest energy that is looked at, so no onset is given. A clear window, in which it stays under 1 just above the plasmon, is looked for only where the plasmon lies under 5 eV.", "At 633 nm, depending on the polarisation, it reflects 84% across c and 80% along c, a contrast of 4 points.", "The absorption of a small sphere of it in water has no strong, clear peak between 0.5 and 5 eV, but rises to 96 μm² per μm³ by 5 eV. The sphere's plasmon needs ε₁ near −3.5 and a small ε₂.", "From 7.18 eV to 7.82 eV, ε₁ is negative for one polarisation and positive for another. But to count as hyperbolic it has to be larger in size than ε₂ in both, and no such range is 0.05 eV wide. Within that stretch it comes nearest at 7.49 eV, where ε is 0.28 + 1.9i across c and −0.26 + 1.8i along c."]}, "run_times": {"this_property": ["r²SCAN single point with independent-particle optics (13 atoms, 320 k-points, 80-point k-mesh for the optics, 192 bands, k·p interpolation between the k-points): 3.0 min on 4 vCPUs (Intel Xeon)."]}}